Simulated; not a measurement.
{"formula": "MoMn4Ru", "space_group": "F-43m", "property": "magnetic ground state among collinear orders", "method": {"name": "r²SCAN", "program": "dft", "known_error": "On metals of V to Ni other than oxides and halides in our tests, it told rightly whether a magnet has a net moment or is an antiferromagnet in 82 of 96, made strong magnets' net moments 14% too large on average, and gave moments to 13 of 22 that have no magnetic order. Its competing phases and elements may have used any of our builds. Put on one zero, their energies agreed within 0.13 meV per atom in nine of ten, but about one magnetic run in fifty ended in another state."}, "notes": ["The moments are spins alone, and a site's is that within a sphere whose radius is about 0.4 of its atom's shortest bond.", "Plain r²SCAN's moments in the antiferromagnetic metals that we tested were about right where the measured ones are large, but 1 to 2 μB too high where those are about 2 μB or less. Plain r²SCAN also gives moments, small or large, to many metals that have no magnetic order."], "caution": "Some of these results are doubtful; see the notes after them.", "values": {"magnetic_order": "antiferromagnetic", "kind_of_order_is_decided_in_this_method": true, "net_moment_μB_per_formula_unit": 0.0, "site_moments_μB": {"Mn": [2.83, -2.83]}, "list_of_orders": [{"order": "spins opposed in 2/3 of the Mn–Mn pairs at 2.40 Å, 2/3 at 2.42 Å and 2/3 at 4.18 Å", "energy_meV_per_magnetic_atom": -232}, {"order": "the ground state's order (spins opposed in 2/3 of the Mn–Mn pairs at 2.40 Å, 2/3 at 2.42 Å and 1/3 at 4.18 Å)", "energy_meV_per_magnetic_atom": -227}, {"order": "spins opposed in 2/3 of the Mn–Mn pairs at 2.40 Å, none at 2.42 Å and 2/3 at 4.18 Å", "energy_meV_per_magnetic_atom": -175}, {"order": "spins opposed in none of the Mn–Mn pairs at 2.40 Å, 2/3 at 2.42 Å and 2/3 at 4.18 Å", "energy_meV_per_magnetic_atom": -90}, {"order": "parallel spins on Mn with Mo opposed", "energy_meV_per_magnetic_atom": 0}]}, "structure": {"cell": {"a": 6.825}, "sites": [["Mo", "4a", 0, 0, 0], ["Mn", "16e", 0.6245, 0.6245, 0.6245], ["Ru", "4c", 0.25, 0.25, 0.25]], "relaxed_in": "r²SCAN", "starting_structure": "a calculated one from the Alexandria database"}, "ground_state": {"method": "r²SCAN", "program": "dft", "energy_above_hull_meV_per_atom": 235}, "notes_on_the_results": {"notes": ["By their coarse meshes of k-points, the list's energies can be several meV off.", "Spins are opposed in 2/3 of the Mn–Mn pairs at 2.40 Å and in 2/3 at 2.42 Å.", "This is the lowest state found from 21 collinear starts. The list's distances and energies, per Mn, are from rougher runs with fewer k-points, on one structure close to the final one. With the two compared states relaxed and with the full k-points, this state lies 187 meV per Mn below the state without moments. The order that is lowest in the list ends 0.7 meV per Mn above this one. The list leaves out further states, from −79 up.", "In its magnetic order, a distortion strains the crystal by up to 0.8% and shifts atoms by up to 0.07 Å, which is averaged out in the structure that is given."]}}